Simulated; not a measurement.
{"formula": "BaSr2Ir", "space_group": "Cmcm", "property": "electric field gradients and quadrupole couplings", "method": {"name": "r²SCAN+rVV10", "program": "our DFT code", "known_error": "In our tests on 74 crystals, 83 quadrupole couplings of various elements lay typically 10% from the measured ones, and within 25% four times in five, though small ones can be far off."}, "notes": ["The gradients are for atoms at rest. Vzz is the tensor's principal value of largest size. A coupling is the size of eQVzz/h, for the isotope's tabulated quadrupole moment Q (Stone, IAEA, INDC(NDS)-0833, 2021). The gradients are calculated with harder PAW data than usual, which can change the gradients at elements other than Ir by about a tenth.", "Spin–orbit coupling is left out, which can move the gradients at and beside Ir. In our tests it moved some heavy elements' by next to nothing, and Bi's in Bi₂Se₃ by over half.", "The gradient at Ir is less sure than the known error says. In our repeats of gradients over 0.3 × 10²¹ V/m² that passed our other checks, our DFT code's and VASP's sizes differed by over a quarter at 17 of 48 sites of Ni and 12 of 44 of Ir, against 4% of all others."], "caution": "Some of these results are doubtful; see the notes after them.", "structure": {"cell": {"a": 4.282, "b": 14.206, "c": 9.952}, "sites": [["Ba", "4c", 0, 0.09, 0.25], ["Sr", "8f", 0, 0.3429, 0.0737], ["Ir", "4c", 0, 0.7398, 0.25]], "relaxed_in": "r²SCAN+rVV10", "starting_structure": "a calculated one from the Alexandria database"}, "values": {"sites": {"Ba": {"Vzz_1e21_V_per_m2": 3.15, "asymmetry": 0.62, "isotope": "137Ba", "quadrupole_coupling_size_MHz": 18.0, "highest_NQR_line_MHz": 9.54}, "Sr": {"Vzz_1e21_V_per_m2": 2.97, "asymmetry": 0.05, "isotope": "87Sr", "quadrupole_coupling_size_MHz": 21.9, "highest_NQR_line_MHz": 3.65}}}, "ground_state": {"method": "r²SCAN+rVV10", "program": "our DFT code", "energy_above_hull_meV_per_atom": 42, "magnetic_order": "none"}, "notes_on_the_results": {"notes": ["By Löwdin's projections, Ir's d orbitals hold 8.33 electrons, and dxy + dx²−y² − (dxz + dyz)/2 − dz² is +0.02, with z along the axis of Vzz. These counts move charge from anions to cations, so they compare only between sites with like neighbours, and to about 0.03 electron. A positive imbalance makes Vzz more positive, but uneven p orbitals, which aren't counted, often outweigh it.", "At Ba and Sr, a coarser mesh of k-points may change the gradient by up to a quarter, or by 0.04 × 10²¹ V/m² where it is small."]}, "run_times": {"this_property": ["Our DFT code, r²SCAN+rVV10 single point with electric field gradients, 2 runs (8 atoms, 800 eV cutoff): 49 s (600 k-points) and 96 s (1,500 k-points) on 16 vCPUs (AMD EPYC).", "Our DFT code, r²SCAN+rVV10 single point (8 atoms, 288 k-points): 13 s on 16 vCPUs (AMD EPYC).", "Together these used 42 vCPU-minutes."]}}